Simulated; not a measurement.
{"series": "Responses to fields and strains: AlN with 8 X on cation sites and 8 Ti on cation sites, in a cell of 48 formula units, as a film at -1% strain", "what_changes": "the element X", "about": "These values are gathered from the members' own records, and the series may have further members that aren't given here. A pair of members is compared in the methods that have both. The methods disagree on it if two put it in opposite orders, each by more than any stated margin, and it's otherwise too close to tell if one is within that margin. Signs are counted likewise. A percentage is null where the mean size is within the margin. Agreement between methods doesn't show that they're right.", "quantities": [{"quantity": "the wurtzite phase's static permittivity along c", "methods_and_checks": ["DFT, for one domain at 0 K, from structures that the learned potential PET-MAD proposed. Each functional has its own relaxations. Against measurements, the static permittivity of stress-free cells in r²SCAN+rVV10 had errors of −35 to +15% (9 values) in AlN and its alloys."], "members": [{"member": "Mg", "r²SCAN+rVV10": 11.24, "r²SCAN": 11.27, "PBEsol": 12.12, "LDA": 11.87}, {"member": "Ca", "r²SCAN+rVV10": 12.43, "r²SCAN": 12.69, "PBEsol": 13.26, "LDA": 12.88}, {"member": "Zn", "r²SCAN+rVV10": 11.84, "r²SCAN": 11.9, "PBEsol": 12.76, "LDA": 12.46}], "agreement": {"margin": 0.05, "all methods": {"on_each_member's_sign": {"agree": 3, "disagree": 0}, "on_each_pair's_order": {"agree": 3, "disagree": 0}}, "r²SCAN against r²SCAN+rVV10": {"on_each_member's_sign": {"agree": 3, "disagree": 0}, "on_each_pair's_order": {"agree": 3, "disagree": 0}, "mean_difference": 0.117, "mean_absolute_difference_as_percent_of_the_mean_size": 1.0, "mean_absolute_difference_in_changes_between_members_as_percent_of_their_mean_size": 19.3}, "PBEsol against r²SCAN+rVV10": {"on_each_member's_sign": {"agree": 3, "disagree": 0}, "on_each_pair's_order": {"agree": 3, "disagree": 0}, "mean_difference": 0.877, "mean_absolute_difference_as_percent_of_the_mean_size": 7.4, "mean_absolute_difference_in_changes_between_members_as_percent_of_their_mean_size": 7.6}, "LDA against r²SCAN+rVV10": {"on_each_member's_sign": {"agree": 3, "disagree": 0}, "on_each_pair's_order": {"agree": 3, "disagree": 0}, "mean_difference": 0.567, "mean_absolute_difference_as_percent_of_the_mean_size": 4.8, "mean_absolute_difference_in_changes_between_members_as_percent_of_their_mean_size": 15.1}}}, {"quantity": "the wurtzite phase's e33, in C/m²", "methods_and_checks": ["DFT, for one domain at 0 K, from structures that the learned potential PET-MAD proposed. Each functional has its own relaxations. Against measurements, the constants e of stress-free cells in r²SCAN+rVV10 had errors of −13 to +24% (14 values) in AlN and its alloys."], "members": [{"member": "Mg", "r²SCAN+rVV10": 1.6, "r²SCAN": 1.53, "PBEsol": 1.67, "LDA": 1.78}, {"member": "Ca", "r²SCAN+rVV10": 1.3, "r²SCAN": 1.2, "PBEsol": 1.41, "LDA": 1.53}, {"member": "Zn", "r²SCAN+rVV10": 1.34, "r²SCAN": 1.27, "PBEsol": 1.42, "LDA": 1.52}], "agreement": {"margin": 0.015, "all methods": {"on_each_member's_sign": {"agree": 3, "disagree": 0}, "on_each_pair's_order": {"agree": 2, "disagree": 0, "too_close_to_tell": 1}}, "r²SCAN against r²SCAN+rVV10": {"on_each_member's_sign": {"agree": 3, "disagree": 0}, "on_each_pair's_order": {"agree": 3, "disagree": 0}, "mean_difference": -0.08, "mean_absolute_difference_as_percent_of_the_mean_size": 5.7, "mean_absolute_difference_in_changes_between_members_as_percent_of_their_mean_size": 10.0}, "PBEsol against r²SCAN+rVV10": {"on_each_member's_sign": {"agree": 3, "disagree": 0}, "on_each_pair's_order": {"agree": 2, "disagree": 0, "too_close_to_tell": 1}, "mean_difference": 0.0867, "mean_absolute_difference_as_percent_of_the_mean_size": 6.1, "mean_absolute_difference_in_changes_between_members_as_percent_of_their_mean_size": 13.3}, "LDA against r²SCAN+rVV10": {"on_each_member's_sign": {"agree": 3, "disagree": 0}, "on_each_pair's_order": {"agree": 2, "disagree": 0, "too_close_to_tell": 1}, "mean_difference": 0.197, "mean_absolute_difference_as_percent_of_the_mean_size": 13.9, "mean_absolute_difference_in_changes_between_members_as_percent_of_their_mean_size": 16.7}}}, {"quantity": "the wurtzite phase's d33 with its plane clamped, in pm/V", "methods_and_checks": ["DFT, for one domain at 0 K, from structures that the learned potential PET-MAD proposed. Each functional has its own relaxations. Against measurements, the constants d of stress-free cells in r²SCAN+rVV10 had errors of −22 to +28% (9 values) in AlN and its alloys."], "members": [{"member": "Mg", "r²SCAN+rVV10": 5.54, "r²SCAN": 5.29, "PBEsol": 6.31, "LDA": 6.51}, {"member": "Ca", "r²SCAN+rVV10": 4.97, "r²SCAN": 4.58, "PBEsol": 5.83, "LDA": 6.1}, {"member": "Zn", "r²SCAN+rVV10": 4.13, "r²SCAN": 3.91, "PBEsol": 4.69, "LDA": 4.79}], "agreement": {"margin": 0.05, "all methods": {"on_each_member's_sign": {"agree": 3, "disagree": 0}, "on_each_pair's_order": {"agree": 3, "disagree": 0}}, "r²SCAN against r²SCAN+rVV10": {"on_each_member's_sign": {"agree": 3, "disagree": 0}, "on_each_pair's_order": {"agree": 3, "disagree": 0}, "mean_difference": -0.287, "mean_absolute_difference_as_percent_of_the_mean_size": 5.9, "mean_absolute_difference_in_changes_between_members_as_percent_of_their_mean_size": 12.1}, "PBEsol against r²SCAN+rVV10": {"on_each_member's_sign": {"agree": 3, "disagree": 0}, "on_each_pair's_order": {"agree": 3, "disagree": 0}, "mean_difference": 0.73, "mean_absolute_difference_as_percent_of_the_mean_size": 15.0, "mean_absolute_difference_in_changes_between_members_as_percent_of_their_mean_size": 21.3}, "LDA against r²SCAN+rVV10": {"on_each_member's_sign": {"agree": 3, "disagree": 0}, "on_each_pair's_order": {"agree": 3, "disagree": 0}, "mean_difference": 0.92, "mean_absolute_difference_as_percent_of_the_mean_size": 18.9, "mean_absolute_difference_in_changes_between_members_as_percent_of_their_mean_size": 33.3}}}, {"quantity": "the wurtzite phase's thickness coupling kt², in %", "methods_and_checks": ["DFT, for one domain at 0 K, from structures that the learned potential PET-MAD proposed. Each functional has its own relaxations. Against measurements, the coupling of stress-free cells in r²SCAN+rVV10 had errors of −4 to +94% (7 values) in AlN and its alloys."], "members": [{"member": "Mg", "r²SCAN+rVV10": 8.2, "r²SCAN": 7.5, "PBEsol": 9.0, "LDA": 9.9}, {"member": "Ca", "r²SCAN+rVV10": 5.6, "r²SCAN": 4.7, "PBEsol": 6.5, "LDA": 7.6}, {"member": "Zn", "r²SCAN+rVV10": 5.0, "r²SCAN": 4.5, "PBEsol": 5.6, "LDA": 6.2}], "agreement": {"margin": 0.15, "all methods": {"on_each_member's_sign": {"agree": 3, "disagree": 0}, "on_each_pair's_order": {"agree": 3, "disagree": 0}}, "r²SCAN against r²SCAN+rVV10": {"on_each_member's_sign": {"agree": 3, "disagree": 0}, "on_each_pair's_order": {"agree": 3, "disagree": 0}, "mean_difference": -0.7, "mean_absolute_difference_as_percent_of_the_mean_size": 11.2, "mean_absolute_difference_in_changes_between_members_as_percent_of_their_mean_size": 12.5}, "PBEsol against r²SCAN+rVV10": {"on_each_member's_sign": {"agree": 3, "disagree": 0}, "on_each_pair's_order": {"agree": 3, "disagree": 0}, "mean_difference": 0.767, "mean_absolute_difference_as_percent_of_the_mean_size": 12.2, "mean_absolute_difference_in_changes_between_members_as_percent_of_their_mean_size": 9.4}, "LDA against r²SCAN+rVV10": {"on_each_member's_sign": {"agree": 3, "disagree": 0}, "on_each_pair's_order": {"agree": 3, "disagree": 0}, "mean_difference": 1.63, "mean_absolute_difference_as_percent_of_the_mean_size": 26.1, "mean_absolute_difference_in_changes_between_members_as_percent_of_their_mean_size": 25.0}}}, {"quantity": "the wurtzite phase's C33, in GPa", "methods_and_checks": ["DFT, for one domain at 0 K, from structures that the learned potential PET-MAD proposed. Each functional has its own relaxations. Against measurements, the stiffness of stress-free cells in r²SCAN+rVV10 had errors of −16 to +14% (19 values) in AlN and its alloys."], "members": [{"member": "Mg", "r²SCAN+rVV10": 289.0, "r²SCAN": 290.0, "PBEsol": 265.0, "LDA": 274.0}, {"member": "Ca", "r²SCAN+rVV10": 262.0, "r²SCAN": 261.0, "PBEsol": 242.0, "LDA": 251.0}, {"member": "Zn", "r²SCAN+rVV10": 326.0, "r²SCAN": 325.0, "PBEsol": 303.0, "LDA": 316.0}], "agreement": {"margin": 1.5, "all methods": {"on_each_member's_sign": {"agree": 3, "disagree": 0}, "on_each_pair's_order": {"agree": 3, "disagree": 0}}, "r²SCAN against r²SCAN+rVV10": {"on_each_member's_sign": {"agree": 3, "disagree": 0}, "on_each_pair's_order": {"agree": 3, "disagree": 0}, "mean_difference": -0.333, "mean_absolute_difference_as_percent_of_the_mean_size": 0.3, "mean_absolute_difference_in_changes_between_members_as_percent_of_their_mean_size": 3.1}, "PBEsol against r²SCAN+rVV10": {"on_each_member's_sign": {"agree": 3, "disagree": 0}, "on_each_pair's_order": {"agree": 3, "disagree": 0}, "mean_difference": -22.3, "mean_absolute_difference_as_percent_of_the_mean_size": 7.6, "mean_absolute_difference_in_changes_between_members_as_percent_of_their_mean_size": 6.2}, "LDA against r²SCAN+rVV10": {"on_each_member's_sign": {"agree": 3, "disagree": 0}, "on_each_pair's_order": {"agree": 3, "disagree": 0}, "mean_difference": -12.0, "mean_absolute_difference_as_percent_of_the_mean_size": 4.1, "mean_absolute_difference_in_changes_between_members_as_percent_of_their_mean_size": 7.8}}}]}